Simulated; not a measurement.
{"formula": "C16H16N4OS", "space_group": "P-1", "property": "orbital make-up of the electronic states", "method": {"name": "r²SCAN+rVV10, with Löwdin's projections of the states", "program": "our DFT code", "known_error": "In our tests on 61 crystals, our DFT code and VASP agreed within 0.05 eV on a centre and 1 point on a share nine times in ten, but another choice of orbitals often changes a share by 10 to 60% of itself, and typically moves a centre by 0.1 eV, or by 0.3 for an early metal's d and 0.7 for a metal's p."}, "notes": ["Our DFT code projects the states on free atoms' orbitals, made orthogonal by Löwdin's method, and our own script averages over energy, so counts and shares are approximate.", "A shell's centre is the mean energy of the middle 80% of its filled states, over all its element's atoms, and its marks are the means around their 10% and 90% points. Its count includes its share of the bonds, so a formally empty shell has one too.", "What a shell has below the lowest energy that is counted, as in the 2s bands of N, O and F, is left out, so its count can be short.", "Energies are from the valence-band top, and states are counted down to −12 eV. A shell may have gaps between its marks, so its centre is a mean and needn't be a level. Weight in a distant band can pull a mark far out, and the centre too.", "The shares of the highest filled and the lowest empty state are means over any states that are degenerate with them. Those within 0.3 eV can differ, since a flatter band nearby can outweigh that state.", "The rest of the states lies in shells that aren't named, such as most elements' outer s, or in no orbital, as between the atoms.", "The remaining notes are on the crystal's structure and ground state.", "In a crystal of molecules, the gap in r²SCAN+rVV10 was typically 35 to 45% narrower than by G₀W₀ in our tests."], "structure": {"cell": {"a": 6.243, "b": 9.764, "c": 13.041, "alpha": 107.53, "beta": 98.83, "gamma": 94.96}, "sites": [["C", "2i", 0.0054, 0.1524, 0.1554], ["C", "2i", 0.0698, 0.0486, 0.7354], ["C", "2i", 0.1018, 0.8575, 0.4162], ["C", "2i", 0.1018, 0.9464, 0.2076], ["C", "2i", 0.1007, 0.1527, 0.672], ["C", "2i", 0.1413, 0.0455, 0.1527], ["C", "2i", 0.1699, 0.8434, 0.789], ["C", "2i", 0.1856, 0.7166, 0.3704], ["C", "2i", 0.2067, 0.9428, 0.7349], ["C", "2i", 0.2162, 0.2631, 0.0563], ["C", "2i", 0.2183, 0.378, 0.4936], ["C", "2i", 0.2803, 0.3805, 0.8275], ["C", "2i", 0.3288, 0.474, 0.5937], ["C", "2i", 0.3121, 0.2572, 0.444], ["C", "2i", 0.3911, 0.6795, 0.4158], ["C", "2i", 0.4724, 0.5544, 0.3602], ["H", "2i", 0.0601, 0.8652, 0.496], ["H", "2i", 0.0624, 0.3952, 0.4535], ["H", "2i", 0.1143, 0.5555, 0.8625], ["H", "2i", 0.2101, 0.8649, 0.206], ["H", "2i", 0.2066, 0.1667, -0.0145], ["H", "2i", 0.225, 0.9503, 0.4285], ["H", "2i", 0.2122, 0.3587, 0.0301], ["H", "2i", 0.25, 0.1389, 0.6383], ["H", "2i", 0.2757, 0.7611, 0.79], ["H", "2i", 0.2766, 0.0385, 0.1093], ["H", "2i", 0.2608, 0.5693, 0.6353], ["H", "2i", 0.2305, 0.1811, 0.3655], ["H", "2i", 0.3423, 0.9378, 0.6913], ["H", "2i", 0.3552, 0.5687, 0.9548], ["H", "2i", 0.3684, 0.2759, 0.1146], ["H", "2i", 0.3796, 0.4841, 0.2821], ["O", "2i", 0.0309, 0.2565, 0.1074], ["N", "2i", 0.0583, 0.6283, 0.2841], ["N", "2i", 0.1169, 0.3062, 0.7422], ["N", "2i", 0.2552, 0.5165, 0.8811], ["N", "2i", 0.4975, 0.7732, 0.5123], ["S", "2i", 0.5028, 0.3045, 0.8591]], "relaxed_in": "r²SCAN+rVV10", "starting_structure": "a measured one from the Crystallography Open Database"}, "values": {"filled_shells": {"C 2p": {"electrons_per_atom": 2.7, "centre_eV": -5.37, "lower_mark_eV": -9.6, "upper_mark_eV": -1.7}, "H 1s": {"electrons_per_atom": 0.7, "centre_eV": -6.2, "lower_mark_eV": -10.0, "upper_mark_eV": -3.3}, "O 2p": {"electrons_per_atom": 4.1, "centre_eV": -4.89, "lower_mark_eV": -8.4, "upper_mark_eV": -1.4}, "N 2p": {"electrons_per_atom": 3.5, "centre_eV": -5.01, "lower_mark_eV": -9.8, "upper_mark_eV": -0.9}, "S 3p": {"electrons_per_atom": 4.4, "centre_eV": -1.19, "lower_mark_eV": -4.6, "upper_mark_eV": -0.1}}, "shares_within_0.3_eV_of_the_valence_band_top_percent": {"S 3p": 53, "C 2p": 24, "N 2p": 16, "O 2p": 3, "H 1s": 2, "the rest": 2}, "shares_within_0.3_eV_of_the_conduction_band_bottom_percent": {"C 2p": 57, "N 2p": 33, "S 3p": 5, "H 1s": 2, "the rest": 4}, "shares_of_the_highest_filled_state_percent": {"S 3p": 52, "C 2p": 27, "N 2p": 13, "O 2p": 5, "H 1s": 2, "the rest": 2}, "shares_of_the_lowest_empty_state_percent": {"C 2p": 56, "N 2p": 33, "S 3p": 4, "H 1s": 3, "the rest": 5}}, "ground_state": {"method": "r²SCAN+rVV10", "program": "our DFT code", "energy_above_hull_meV_per_atom": 226, "magnetic_order": "none"}, "notes_on_the_results": {"notes": ["The remaining notes are on the crystal's structure and ground state.", "Its volume ends 6% smaller than in the measured structure from which it began. The calculation leaves out thermal and zero-point expansion."]}, "run_times": {"this_property": ["Our DFT code, r²SCAN+rVV10 single point with density of states (76 atoms, 36 k-points, 270-point k-mesh for the density of states): 3.8 min on 16 vCPUs (Intel Xeon)."]}}